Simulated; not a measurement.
{"formula": "SrBiNbO6", "space_group": "P-31c", "property": "band gap", "method": {"name": "HSE06, without phonons or spin–orbit coupling, but for the values that name the coupling", "program": "dft", "known_error": "In our tests on 25 oxides of early transition metals to which it gave 2 to 4 eV, HSE06 missed the measured gap, mostly an edge of absorption, by 0.4 eV on average, and was usually too wide."}, "notes": ["HSE06's band edges were sought on its k-mesh, at points where the ground state's bands lie at or near their edges, and where its own levels pointed to a narrower gap. So a place that symmetry doesn't fix is usually taken from those bands, and is only rough.", "The change that spin–orbit coupling makes to the gap is from HSE06 made self-consistent with it.", "Coordinates of k are in the reciprocal axes of the conventional cell."], "structure": {"cell": {"a": 5.479, "c": 10.586}, "sites": [["Sr", "2b", 0, 0, 0], ["Bi", "2c", "1/3", "2/3", 0.25], ["Nb", "2d", "2/3", "1/3", 0.25], ["O", "12i", 0.0139, 0.386, 0.6436]], "relaxed_in": "r²SCAN", "starting_structure": "a calculated one from the Alexandria database"}, "values": {"band_gap_eV": 3.0, "gap_type": "indirect", "valence_top_at": "near k = (0.65, −0.31, 0.48)", "conduction_bottom_at": "Γ", "least_direct_gap_eV": 3.1, "least_direct_gap_at": "Γ", "band_gap_with_spin_orbit_eV": 3.03, "least_direct_gap_with_spin_orbit_eV": 3.12}, "ground_state": {"method": "r²SCAN", "program": "dft", "energy_above_hull_meV_per_atom": 87, "band_gap_eV": 2.08, "band_gap_with_spin_orbit_eV": 2.1, "magnetic_order": "none"}, "run_times": {"this_property": ["HSE06 single point with band energies, 2 runs (18 atoms): 17 s (18 k-points, bands at 1 k-point) and 44 s (48 k-points, bands at 3 k-points) on 16 vCPUs (AMD EPYC).", "HSE06+SOC single point with band energies (18 atoms, 18 k-points, bands at 1 k-point): 88 s on 16 vCPUs (AMD EPYC).", "Together these used 40 vCPU-minutes."]}}